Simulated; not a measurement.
{"subject": "Diffusion of one W adatom on Ta(110) with Pb in a quarter of its top layer", "series": ["Adatoms on Ta(110) with Pb in a quarter of its top layer, in which the adatom changes", "W adatoms on Ta(110), with a solute in a quarter of its top layer, in which the solute changes"], "substrate": "The cell has Pb₄Ta₆₀ and one adatom, in 11.41 × 11.41 Å at 109°, and is 22.5 Å high. It was cut from the bcc crystal (a = 3.294 Å in r²SCAN+rVV10), with close-packed rows along x, and its lowest 32 atoms are held. The added element's arrangement is a chosen model, p(2×2), and wasn't compared with others, such as mixed, clustered or misfitted ones. The clean slab was relaxed in each semilocal method, also from one random shake, which found nothing lower by over 0.02 eV. No other reconstruction was tried, whatever the real face does.", "method": {"r²SCAN+rVV10": "Plane-wave PAW in the DFT code, with a cutoff of 450 eV (the middle of a smooth one), 3 × 3 k-points centred on Γ, Gaussian smearing of 0.15 eV extrapolated to zero, and a dipole correction. Spin is collinear, with a free moment. Each site and saddle is converged to 0.03 eV/Å on DFT's own forces, and each saddle's DFT curvature along its path is negative or nearly zero, unless a doubt says otherwise. Forces had an SCF tolerance of 1e-6 eV an atom, which is looser than the default. Each energy had the default, and the program's search for lower electronic states.", "PBEsol": "Converged in the same way at its own lattice constant (-0.4%), with a cutoff of 420 eV. Its points began at r²SCAN+rVV10's, and it had no search of its own for other sites or paths.", "RPBE": "Converged in the same way at its own lattice constant (+1.4%), with a cutoff of 420 eV. Its points began at r²SCAN+rVV10's, and it had no search of its own for other sites or paths.", "search": "The learned potential PET-MAD-S v1.6.0, corrected to this case's 65 r²SCAN+rVV10 points, proposed the structures. From 13 unlike places it found 2 sites and traced 13 paths between sites, and 5 exchanges with one surface atom, of which DFT followed the lowest if it came within about 0.6 eV of the hops. Every energy here is DFT's, but which sites a saddle joins, and the stability of each point in other directions, rest on that corrected potential.", "left_out": "The energies have no zero-point or thermal part, and no spin–orbit coupling. The cell is neutral, and the surface has no defects but those named."}, "known_errors": ["No measurement on a strained, capped, alloyed or partly covered metal was compared. Against 87 measured barriers on flat faces, mostly of metals, r²SCAN+rVV10's median error is 26% (0.08 eV), more often too high than too low, which misses our mark of 20%. Between cases that share an adatom or a substrate and differ by over 0.1 eV, it has the right order in 169 of 186 pairs, with a mean error of 47% of the mean difference. The measurements have errors too, and those of different laboratories sometimes differ severalfold. On the 67 that all three have, the median errors are 25% in r²SCAN+rVV10, 26% in PBEsol and 19% in RPBE.", "Against 26 measured adsorption energies of metal atoms, nearly all on metals, r²SCAN+rVV10's median error is 26% (0.53 eV; always guessing the measured median gives 15%), and it binds too strongly in 21. That misses our mark of 10%.", "A harder search from other starts, begun on another potential, was made for 24 random cases of this sort. It changed none of 31 barriers by over 0.03 eV, and 2 more had a value in only one of the searches. Rearranged structures are only met by chance, and it met one over 0.1 eV below the usual search's lowest in 1 of those cases. In one its lowest site was 1.6 eV (20%) higher.", "In 15 random cases on flat metals, two more layers with a finer k-mesh and more vacuum changed barriers by a mean of 0.01 eV (2% of their mean size) and at most 0.03 eV, and adsorption energies by a mean of 0.04 eV (1% or less of their mean size) and at most 0.14 eV. In 1 case the larger cell gave no barrier. In one more the two cells' lowest sites were unlike structures, 2.8 eV apart.", "In 11 random cases on flat metals, a wider cell changed barriers by a mean of 0.01 eV (3% of their mean size) and at most 0.07 eV, and adsorption energies by a mean of 0.04 eV (1% of their mean size) and at most 0.11 eV. In one more the two cells' lowest sites were unlike structures, 1.1 eV apart."], "meanings": "An adsorption energy is from the clean slab and the free atom, and is negative where the atom binds. A barrier for hopping is the highest saddle on the lowest route that was found from the adatom's lowest site to a copy of it, less that site's energy. A structure counts as rearranged, and not as a site, if an atom of the slab has left its place, or if the adatom lies over 2 Å below where it would touch the slab from above (by covalent radii).", "doubts": ["Some of these results are doubtful; see the notes after them."], "energies_eV": {"barrier for hopping, in the easiest direction": {"r²SCAN+rVV10": 1.536, "PBEsol": 1.613, "RPBE": 1.436}, "adsorption energy": {"r²SCAN+rVV10": -5.451, "PBEsol": -6.41, "RPBE": -5.193}, "adsorption energy in the rearranged structure": {"r²SCAN+rVV10": -7.738}}, "not_found": ["r²SCAN+rVV10 has no barrier for exchange with a surface atom, as it didn't converge on a saddle at the top of the path."], "agreement_between_methods": ["The barrier for hopping spans 0.177 eV among these 3 methods, or 12% of their mean size.", "The adsorption energy spans 1.217 eV among these 3 methods, or 21% of their mean size.", "They agree on the sign of each energy that more than one of them gives."], "rates_per_second": {"about": "At 25, 100, 250 and 400 °C, for crossing one copy of that saddle from the site that its barrier counts from, by transition-state theory with no tunnelling or recrossing. Every method takes r²SCAN+rVV10's prefactors, which treat the adatom alone, on a held slab, as a quantum harmonic oscillator. The prefactors haven't been checked against measurements, and an error of 0.1 eV in a barrier changes a rate 49-fold at 25 °C and 5.6-fold at 400 °C.", "hopping, in the easiest direction": {"prefactor": "2.6e12, 2.6e12, 2.6e12, 2.6e12 (from vibrations of 2.9, 3.1 and 4.9 THz at the site, and 3.4 and 4.8 THz across the saddle)", "r²SCAN+rVV10": "2.8e-14, 4.7e-9, 4.2e-3, 8.2e0", "PBEsol": "1.4e-15, 4.3e-10, 7.5e-4, 2.2e0", "RPBE": "1.4e-12, 1.1e-7, 3.8e-2, 4.6e1", "fastest_over_slowest": "9.8e2, 2.5e2, 51, 21"}}, "routes_in_r²SCAN+rVV10": {"barrier for hopping, in the easiest direction": "Routes of this height span the whole plane. On the corrected potential one of them has 3 moves, of 3.3, 0.0 and 2.4 Å, and advances by (1.9, -5.4) Å. A move of under 0.3 Å is the surface's own rearrangement, such as a dimer's flip."}, "sites_and_saddles_in_r²SCAN+rVV10": {"lowest site": {"place": "0.4 Å from a threefold site", "nearest_neighbours_A": "2 Ta at 2.51, 1 Ta at 2.59", "height_over_the_clean_slab's_outermost_atom_A": 1.13, "most_displaced_atom_of_the_slab": "Pb, by 0.13 Å", "adatom's_Bader_charge_e": -0.51, "adatom's_Hirshfeld_moment_muB": 0.0, "change_in_the_work_function_eV": -0.18, "atoms_around_the_adatom_A": "W 0.00 0.00 0.00; Ta 1.27 1.17 -1.82; Ta -0.68 -1.59 -1.82; Ta -1.63 1.15 -1.66; Pb 2.21 -1.56 -1.00; Pb -3.56 -1.59 -1.15; Pb 0.31 3.89 -1.14; Ta 0.30 -0.21 -4.10"}, "saddle of the hop": {"energy_over_the_lowest_site_eV": 1.536, "nearest_neighbours_A": "1 Ta at 2.34, 1 Ta at 2.65", "height_over_the_clean_slab's_outermost_atom_A": 0.95, "most_displaced_atom_of_the_slab": "Pb, by 1.05 Å, with its neighbours 1 W at 2.72, 1 Ta at 2.80, 1 Ta at 2.94, 1 Ta at 2.99, 1 Ta at 3.02, 1 Ta at 3.32 Å", "adatom's_Bader_charge_e": -0.32, "adatom's_Hirshfeld_moment_muB": 0.0, "change_in_the_work_function_eV": -0.06, "adatom's_rough_share_of_the_motion_along_the_path": 0.74, "atoms_around_the_adatom_A": "W 0.00 0.00 0.00; Ta 1.40 0.30 -1.85; Ta -0.75 -1.98 -1.59; Pb -2.62 0.20 -0.74; Ta 0.40 2.89 -1.49; Ta 2.16 -2.49 -1.51; Pb 3.71 -0.22 -0.20; Ta -0.72 1.52 -3.73; Ta -2.35 3.00 -1.60; Ta 0.36 -1.17 -3.96"}, "end of the exchange": {"place": "in the place of the atom that it pushed out", "nearest_neighbours_A": "1 Ta at 2.50, 1 Ta at 2.67, 1 Ta at 2.76, 1 Ta at 2.78, 1 Ta at 2.91", "height_over_the_clean_slab's_outermost_atom_A": -0.79, "most_displaced_atom_of_the_slab": "Ta, by 2.43 Å, with its neighbours 1 W at 2.50, 1 Ta at 2.64, 1 Ta at 2.71 Å", "adatom's_Bader_charge_e": -0.6, "adatom's_Hirshfeld_moment_muB": -0.01, "cell's_moment_muB": 0.79, "change_in_the_work_function_eV": -0.35, "atoms_around_the_adatom_A": "W 0.00 0.00 0.00; Ta -0.63 -1.40 1.97; Ta 0.90 1.32 -2.14; Ta -0.98 -1.38 -2.17; Ta -0.96 2.60 0.23; Ta 0.95 -2.74 0.23; Pb 2.81 -0.10 0.77; Pb -2.90 0.02 0.81; Ta -1.93 1.31 -2.07; Ta 1.88 -1.39 -2.09; Ta 1.91 2.60 0.06; Ta -1.94 -2.72 0.10"}, "other site 1": {"energy_over_the_lowest_site_eV": 0.066, "place": "0.3 Å from a long bridge (the lattice's own site)", "nearest_neighbours_A": "1 Ta at 2.43, 1 Ta at 2.57, 1 Ta at 2.63", "height_over_the_clean_slab's_outermost_atom_A": 0.9, "most_displaced_atom_of_the_slab": "Pb, by 0.67 Å", "adatom's_Bader_charge_e": -0.51, "adatom's_Hirshfeld_moment_muB": 0.0, "change_in_the_work_function_eV": -0.13, "atoms_around_the_adatom_A": "W 0.00 0.00 0.00; Ta 1.16 1.34 -1.65; Ta -1.75 1.16 -1.48; Ta 1.43 -1.62 -1.50; Pb -1.72 -1.85 -0.97; Ta -0.18 -0.26 -3.70"}, "rearranged structure": {"energy_over_the_lowest_site_eV": -2.287, "place": "beneath the surface", "nearest_neighbours_A": "1 Ta at 2.66, 1 Ta at 2.68, 1 Ta at 2.69, 2 Ta at 2.73, 1 Pb at 2.99, 1 Ta at 3.10", "height_over_the_clean_slab's_outermost_atom_A": -0.76, "most_displaced_atom_of_the_slab": "Ta, by 2.95 Å, with its neighbours 1 Ta at 2.72, 1 Ta at 2.78, 1 Ta at 2.80, 1 Ta at 2.81, 1 Ta at 2.84, 1 Pb at 2.94, 1 Pb at 3.01, 1 Ta at 3.17 Å", "adatom's_Bader_charge_e": -0.75, "adatom's_Hirshfeld_moment_muB": 0.0, "change_in_the_work_function_eV": 0.18, "atoms_around_the_adatom_A": "W 0.00 0.00 0.00; Ta -0.73 2.55 0.11; Ta -0.89 -1.37 -2.13; Ta 1.03 1.30 -2.12; Ta -2.73 -0.03 0.14; Ta 0.86 -2.59 0.07; Pb 2.91 -0.09 0.66; Ta -1.80 1.32 -2.15; Ta 2.00 -1.39 -2.16; Ta -1.85 -2.73 0.15; Ta 2.00 2.71 0.07"}}, "clean_surface": {"work_function_eV": {"r²SCAN+rVV10": 4.31, "PBEsol": 4.28, "RPBE": 4.02}, "top_layer's_d_band_centre_from_the_Fermi_level_eV": {"r²SCAN+rVV10": {"Ta": 1.12}}}, "free_atom": {"moment_muB": {"r²SCAN+rVV10": 6.0, "PBEsol": 6.0, "RPBE": 6.0}, "note": "Each is that method's lowest state, while the real atom has 4 unpaired electrons (by ASE's table)."}, "notes_on_the_results": {"doubts": ["r²SCAN+rVV10 converged on a lower saddle than the one given, which the search's last paths don't include, so it may have missed a lower route.", "The search met a structure in which the atom has gone beneath the surface, or displaced or reacted with its atoms, and which is 2.29 eV lower in r²SCAN+rVV10. So any barriers are those of a metastable adatom, and the barrier to that structure, which wasn't calculated, may be lower."]}, "run_times": ["r²SCAN+rVV10 relaxation of a bulk metal in the DFT code (1 atoms): 12 s on 8 vCPUs (AMD EPYC).", "r²SCAN+rVV10 relaxation of a clean slab (64 atoms): 907 s on 16 vCPUs (AMD EPYC).", "search for sites and paths on the learned potential PET-MAD-S v1.6.0 (65 atoms): 938 s on 8 vCPUs (AMD EPYC).", "r²SCAN+rVV10 single points that steer the search in the DFT code, 12 runs (65 atoms): 16 to 54 s each on one H100.", "search for sites and paths on the learned potential PET-MAD-S v1.6.0, corrected to the DFT points so far, 3 runs (65 atoms): 568 to 1,023 s each on 16 vCPUs (AMD EPYC, Intel Xeon).", "r²SCAN+rVV10 points that settle a minimum, and its search for lower states, in the DFT code, 5 runs (65 atoms): 68 to 69 s each on one H100.", "r²SCAN+rVV10 points that settle a saddle, and its search for lower states, in the DFT code, 5 runs (65 atoms): 88 to 179 s each on one H100.", "search for sites and paths on the learned potential PET-MAD-S v1.6.0, corrected to the DFT points so far, 3 runs (65 atoms): 462 to 724 s each on 8 vCPUs (AMD EPYC).", "r²SCAN+rVV10 single point of a clean slab, with the search for lower states, in the DFT code (64 atoms): 1,310 s on 16 vCPUs (Intel Xeon).", "r²SCAN+rVV10 states of a free atom in the DFT code (1 atoms): 31 s on 8 vCPUs (AMD EPYC).", "r²SCAN+rVV10 single points for the adatom's vibrations in the DFT code, 2 runs (65 atoms): 33 s each on one H100.", "PBEsol relaxation of a bulk metal in the DFT code (1 atoms): 8 s on 8 vCPUs (AMD EPYC).", "PBEsol relaxation of a clean slab, 2 runs (64 atoms): 69 to 686 s each on 16 vCPUs (Intel Xeon 6975P-C).", "PBEsol single point of a clean slab, with the search for lower states, in the DFT code (64 atoms): 719 s on 16 vCPUs (Intel Xeon).", "PBEsol states of a free atom in the DFT code (1 atoms): 13 s on 8 vCPUs (AMD EPYC).", "PBEsol points that settle a minimum, and its search for lower states, in the DFT code, 2 runs (65 atoms): 43 to 52 s each on one H100.", "PBEsol points that settle a saddle, and its search for lower states, in the DFT code (65 atoms): 60 s on one H100.", "RPBE relaxation of a bulk metal in the DFT code (1 atoms): 9 s on 8 vCPUs (AMD EPYC).", "RPBE relaxation of a clean slab, 2 runs (64 atoms): 67 to 762 s each on 16 vCPUs (Intel Xeon 6975P-C).", "RPBE single point of a clean slab, with the search for lower states, in the DFT code (64 atoms): 1,036 s on 16 vCPUs (Intel Xeon).", "RPBE states of a free atom in the DFT code (1 atoms): 13 s on 8 vCPUs (AMD EPYC).", "RPBE points that settle a minimum, and its search for lower states, in the DFT code, 2 runs (65 atoms): 47 to 60 s each on one H100.", "RPBE points that settle a saddle, and its search for lower states, in the DFT code (65 atoms): 69 s on one H100."]}